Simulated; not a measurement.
{"formula": "MnNiSi", "space_group": "Pnma", "property": "phonon spectrum", "method": {"name": "harmonic phonons by finite displacements in r²SCAN", "program": "The DFT code for the forces and phonopy 4.13 for the interpolation, with our own scripts for the force constants and sums", "known_error": "In our tests on crystals that r²SCAN makes magnetic metals, the highest optical frequency at Γ, without any longitudinal shift, was typically 4% from the measured one and at worst 19% (12 crystals), but it gave a stable ferromagnet (hcp Co) a large imaginary mode in two programs."}, "notes": ["The force constants are from frozen waves at 8 distinct wavevectors, on a superlattice that is at least 7 Å across.", "The electrons are smeared by 0.15 eV, which weakens any anomaly that comes from the Fermi surface.", "On a superlattice under 10 Å across the displacements may be off by 5% or more, since it has few of the long waves on which they rest.", "The sums over the modes are given whether or not the crystal survives to each temperature, and leave out anharmonicity, thermal expansion, the electrons' part and the spins' part.", "The k-points can move a metal's low modes far: in our tests a denser mesh raised one by half in one metal, and made a large imaginary one real in another.", "An instability that the Fermi surface causes between the calculated wavevectors could be missed, as could a weak one to a uniform strain.", "The Debye temperature is that of a Debye spectrum with the same mean frequency, and can lie far from the usual one, which rests on the sound waves.", "The dispersion's lines are in the reciprocal axes of the conventional cell, and run from Γ up to the wave that doubles the primitive cell. A point with * is interpolated, which is least sure for the lowest branches, and can make a real mode imaginary. On a superlattice under 10 Å across, a low mode with * can be off by half or more, as one was in our test of HfVGe.", "Wavevectors q are in the reciprocal axes of the conventional cell.", "The remaining notes are on the crystal's structure and ground state.", "r²SCAN can give a metal moments that are too large, or that the real one lacks, and can choose the wrong order.", "r²SCAN's large moments on Mn made several metals' volumes over 5% too large in our tests."], "structure": {"cell": {"a": 5.934, "b": 3.532, "c": 6.852}, "sites": [["Mn", "4c", 0.0291, 0.25, 0.1714], ["Ni", "4c", 0.1412, 0.25, 0.5602], ["Si", "4c", 0.2629, 0.25, 0.8709]], "relaxed_in": "r²SCAN", "starting_structure": "a calculated one from the Materials Project"}, "values": {"has_imaginary_modes": false, "highest_frequency_cm-1": 432, "optical_frequencies_at_gamma_cm-1": [131, 149, 149, 162, 173, 180, 184, 188, 193, 204, 204, 206, 210, 212, 214, 221, 222, 230, 239, 247, 249, 331, 351, 359, 361, 382, 396, 400, 402, 405, 421, 423, 432], "frequencies_at_zone_boundary_cm-1": {"q = (0, 0, 1/2)": [84, 84, 92, 92, 152, 152, 171, 171, 187, 187, 190, 190, 197, 197, 204, 204, 209, 209, 219, 219, 230, 230, 249, 249, 345, 345, 358, 358, 387, 387, 405, 405, 414, 414, 429, 429], "q = (1/2, 0, 0)": [97, 97, 111, 111, 143, 143, 165, 165, 168, 168, 188, 188, 194, 194, 211, 211, 222, 222, 224, 224, 233, 233, 251, 251, 341, 341, 359, 359, 394, 394, 397, 397, 419, 419, 423, 423], "q = (1/2, 0, 1/2)": [106, 106, 125, 125, 136, 136, 148, 148, 195, 195, 199, 199, 202, 202, 209, 209, 218, 218, 221, 221, 221, 221, 235, 235, 344, 344, 357, 357, 396, 396, 396, 396, 421, 421, 424, 424], "q = (0, 1/2, 1/2)": [134, 134, 153, 153, 172, 172, 175, 175, 179, 179, 184, 184, 192, 192, 203, 203, 204, 204, 210, 210, 234, 234, 259, 259, 342, 342, 362, 362, 386, 386, 410, 410, 423, 423, 425, 425], "q = (1/2, 1/2, 1/2)": [137, 137, 137, 137, 171, 171, 171, 171, 181, 181, 181, 181, 197, 197, 197, 197, 210, 210, 210, 210, 247, 247, 247, 247, 352, 352, 352, 352, 400, 400, 400, 400, 423, 423, 423, 423], "q = (1/2, 1/2, 0)": [141, 141, 141, 141, 165, 165, 165, 165, 183, 183, 183, 183, 196, 196, 196, 196, 207, 207, 207, 207, 250, 250, 250, 250, 352, 352, 352, 352, 399, 399, 399, 399, 423, 423, 423, 423], "q = (0, 1/2, 0)": [142, 142, 159, 159, 161, 161, 167, 167, 178, 178, 192, 192, 193, 193, 196, 196, 205, 205, 211, 211, 227, 227, 260, 260, 342, 342, 366, 366, 385, 385, 410, 410, 424, 424, 424, 424]}, "dispersion_cm-1": {"(ζ, 0, 0)": {"ζ = 0": [0, 0, 0, 131, 149, 149, 162, 173, 180, 184, 188, 193, 204, 205, 206, 210, 212, 214, 221, 222, 230, 239, 247, 249, 331, 351, 359, 361, 382, 396, 400, 402, 405, 421, 423, 432], "ζ = 1/4*": [52, 59, 81, 132, 139, 146, 165, 168, 169, 188, 194, 196, 196, 197, 207, 215, 216, 216, 222, 223, 227, 238, 248, 251, 336, 347, 358, 361, 386, 396, 399, 402, 408, 421, 423, 430], "ζ = 1/2": [97, 97, 111, 111, 143, 143, 165, 165, 168, 168, 188, 188, 194, 194, 211, 211, 222, 222, 224, 224, 233, 233, 251, 251, 341, 341, 359, 359, 394, 394, 397, 397, 419, 419, 423, 423]}, "(0, ζ, 0)": {"ζ = 0": [0, 0, 0, 131, 149, 149, 162, 173, 180, 184, 188, 193, 204, 205, 206, 210, 212, 214, 221, 222, 230, 239, 247, 249, 331, 351, 359, 361, 382, 396, 400, 402, 405, 421, 423, 432], "ζ = 1/4*": [89, 94, 129, 144, 144, 153, 165, 166, 181, 183, 186, 188, 194, 202, 205, 208, 210, 211, 211, 212, 226, 249, 251, 254, 346, 348, 353, 366, 394, 394, 396, 403, 411, 422, 426, 429], "ζ = 1/2": [142, 142, 159, 159, 161, 161, 167, 167, 178, 178, 192, 192, 193, 193, 196, 196, 205, 205, 211, 211, 227, 227, 260, 260, 342, 342, 366, 366, 385, 385, 410, 410, 424, 424, 424, 424]}, "(0, 0, ζ)": {"ζ = 0": [0, 0, 0, 131, 149, 149, 162, 173, 180, 184, 188, 193, 204, 205, 206, 210, 212, 214, 221, 222, 230, 239, 247, 249, 331, 351, 359, 361, 382, 396, 400, 402, 405, 421, 423, 432], "ζ = 1/4*": [44, 49, 82, 117, 127, 157, 178, 178, 180, 184, 190, 193, 201, 204, 205, 209, 210, 210, 221, 221, 230, 232, 240, 255, 335, 353, 354, 361, 384, 392, 403, 405, 406, 420, 425, 432], "ζ = 1/2": [84, 84, 92, 92, 152, 152, 171, 171, 187, 187, 190, 190, 197, 197, 204, 204, 209, 209, 219, 219, 230, 230, 249, 249, 345, 345, 358, 358, 387, 387, 405, 405, 414, 414, 429, 429]}}, "density_of_states": {"bin_width_cm-1": 25, "percent_of_modes": [0, 0, 1, 2, 3, 7, 9, 16, 19, 6, 4, 0, 0, 5, 6, 7, 12, 3]}, "mean_frequency_cm-1": 255, "mean_frequency_by_element_cm-1": {"Mn": 196, "Ni": 221, "Si": 347}, "debye_temperature_of_the_mean_frequency_K": 488, "widest_gap_cm-1": 71, "branch_groups": [{"branches": 24, "range_cm-1": [0, 260], "kinetic_energy_percent": {"Mn": 47, "Ni": 44}}, {"branches": 4, "range_cm-1": [331, 368], "kinetic_energy_percent": {"Si": 80, "Mn": 11}}, {"branches": 8, "range_cm-1": [382, 432], "kinetic_energy_percent": {"Si": 82, "Ni": 15}}], "zero_point_energy_meV_per_atom": 47.3, "vibrational_free_energy_meV_per_atom": {"50 K": 47, "100 K": 46, "200 K": 35, "298 K": 15, "600 K": -87, "1000 K": -280}, "vibrational_entropy_J_per_K_mol_atoms": {"50 K": 0.9, "100 K": 5.3, "200 K": 15.6, "298 K": 23.7, "600 K": 39.9, "1000 K": 52.3}, "isochoric_heat_capacity_J_per_K_mol_atoms": {"50 K": 2.8, "100 K": 10.4, "200 K": 18.7, "298 K": 21.7, "600 K": 24.1, "1000 K": 24.6}, "isochoric_specific_heat_at_298_K_J_per_g_K": 0.46, "mean_on_site_force_constant_N_per_m": {"Mn": 135, "Ni": 191, "Si": 215}, "rms_displacement_along_one_axis_at_298_K_Å": {"Mn": 0.07, "Ni": 0.065, "Si": 0.067}, "rms_displacement_along_one_axis_at_0_K_Å": {"Mn": 0.041, "Ni": 0.039, "Si": 0.045}, "rms_displacement_by_axis_at_298_K_Å": {"Mn": {"a": 0.07, "b": 0.072, "c": 0.068}, "Ni": {"a": 0.066, "b": 0.065, "c": 0.064}, "Si": {"a": 0.069, "b": 0.066, "c": 0.067}}}, "ground_state": {"method": "r²SCAN", "program": "dft", "energy_above_hull_meV_per_atom": 0, "magnetic_order": "ferromagnetic"}, "notes_on_the_results": {"notes": ["The zone's boundary is listed only where a wave doubles the cell. The softest mode there has 41% of its kinetic energy on Ni, 40% on Mn and 19% on Si, and moves the atoms mostly along a.", "The forces are those of its calculated ferromagnetic order at 0 K."]}, "run_times": {"this_property": ["r²SCAN single point, 51 runs (spin-polarised): from 24 s (12 atoms, 480 k-points) to 4.7 min (24 atoms, 240 k-points) on 16 vCPUs (Intel Xeon), summing to 2.3 h.", "phonopy, phonon spectrum and thermal properties from given force constants (12 atoms): 2 s on 4 vCPUs (AMD EPYC).", "phonopy, phonon density of states from given force constants (12 atoms): 2 s on 4 vCPUs (AMD EPYC).", "phonopy, phonon dispersion from given force constants (12 atoms): 2 s on 4 vCPUs (AMD EPYC).", "Together these used 37 vCPU-hours."]}}